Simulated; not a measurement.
{"material": "amorphous SiO₂/largely crystalline HfO₂ with an oxide layer of 75% Ag and 25% C", "family": "dipole layers between amorphous silica and largely crystalline hafnia", "design": {"dopant": "C", "codopant": "Ag", "share": 75}, "added_cations_1e14_per_cm2": {"Ag": 5.44, "C": 1.81}, "method": "Learned potentials made this structure. NEP89 quenched the two films, and PET-MAD relaxed them, and then, with every mass set to 25 u, melted the middle of the stack at 5000 K, held it at 3200 K for 4.5 ps, cooled it to 1400 K in 9 ps and then to 100 K, and relaxed it. r²SCAN at 500 eV (PAW, Γ point, dipole correction) then relaxed it for up to 12 steps, towards 0.12 eV/Å. Atoms tagged 0 stayed where the potentials put them, and those tagged 2 moved as one body. The undoped stacks' and crystalline oxides' values were calculated beforehand in the DFT code, with the same PAW files. A threshold shift is the vacuum step of a blank, which is the same stack with a layer of HfO₂, less this stack's. In trials with C alone, no chain of bonds joined the silica to the hafnia in 12 of 16 cells. The shift of such a cell is that of two separate faces with the oxide between them, and not of a bonded gate stack. About half of the carbon was free CO₂.", "check_against_measurements": "This method missed its check: for six elements, differences between mean shifts were 0.32 V off, where 0.25 was allowed and predicting no change gives 0.44. That supports a large change's direction, and not its size. The other quantities are unchecked. No measured shift was compared for Ag. No measured shift was compared for C.", "limits": "There is no silicon channel, gate metal or fixed charge, and the layer was put at the interface by hand. The potentials have no explicit long-range electrostatics. PET-MAD's energies favour large dipoles more than r²SCAN's do, so it probably exaggerates differences between layers. The slab's free faces can set its gap. The melt's height is fixed by an assumed volume for each oxide, which the added thickness mostly repeats.", "note": "This is one small glass. Its step scatters from glass to glass by 0.6 to 1.2 V, depending on the layer, so only the mean of many is a prediction. A state's shares are as the DFT code divides it among the atoms, and another division would give other shares.", "zero_of_the_shifts": "The blank only adds HfO₂ to HfO₂, which should shift nothing, yet its vacuum step lies 0.26 ± 0.05 V from that of the stack with no layer, for an unknown cause. So the zero of these shifts is unsure by about that much, and those from the blank were mostly more negative than the measured ones.", "threshold_shift_of_all_cells_V": {"mean": -0.906, "standard_error": 0.093, "cells": 125, "mean_from_the_stack_with_no_layer": -0.631}, "r2SCAN": {"vacuum_step_hafnia_less_silica_eV": -0.833, "slab_gap_eV": 2.091, "highest_filled_state_shares": {"O": 0.45, "Si": 0.01, "Hf": 0.01, "C": 0.01, "Ag": 0.53}, "lowest_empty_state_shares": {"O": 0.33, "Si": 0.02, "Hf": 0.02, "C": 0.0, "Ag": 0.63}, "threshold_shift_V": -0.755, "largest_force_left_eV_per_angstrom": 0.48, "dopants": {"Ag": {"effective_coordination_number": 2.38, "oxygen_bond_angstrom": 2.22, "share_of_its_oxygens_on_Si": 0.25, "share_of_its_oxygens_on_Hf": 0.58}, "C": {"effective_coordination_number": 2.91, "oxygen_bond_angstrom": 1.287, "share_of_its_oxygens_on_Si": 0.0, "share_of_its_oxygens_on_Hf": 0.67}}, "Si_O_Si_bridges": 47, "oxygens_on_one_Si": 2, "O_O_bonds": 0}, "structure_from_the_learned_potentials": {"cell_angstrom": [10.5, 10.5, 29.0], "elements": "O Si O O Si O O O O O O O Si Si O O Si Si O O Si O O O O O O Si Si O Si Si O Si Si Si O Si O O O Si Si O O O O O Si Si O O Si Si O O O O O O Si O O O O Si O O O O Si O O O O Hf O O Hf O O O O O O O Hf O O O O O O Hf O O O O Hf O O O Hf Hf O O Hf Hf O O O O O O O O Hf O Hf O Hf Hf O Hf O Hf O Hf O Hf Hf O Hf O O Hf O Hf Hf O O Hf O Hf C O Ag O Ag Ag O O Ag O Ag C O O Ag", "tags": "111010100010011100000100100111111011000101011111000100100001010010110010122222112211112221212122112212111122211111121222122221212111212122211211111111111111111", "positions_angstrom": [[4.877, 4.898, 10.091], [1.947, 7.761, 12.016], [8.829, 2.304, 11.733], [10.174, 3.996, 5.223], [4.613, 2.156, 11.227], [6.128, 1.006, 5.701], [5.688, 1.721, 10.109], [4.032, 7.667, 8.325], [0.287, 7.834, 7.539], [8.171, 8.088, 7.889], [4.43, 0.761, 12.08], [9.475, 1.37, 5.615], [5.433, 10.312, 6.596], [3.451, 4.208, 9.57], [9.802, 8.479, 9.865], [9.439, 10.352, 11.622], [9.619, 8.668, 8.289], [2.504, 10.096, 6.857], [2.319, 4.42, 5.602], [2.261, 8.677, 6.055], [0.765, 8.012, 5.995], [6.878, 7.142, 9.938], [1.303, 0.606, 6.484], [10.314, 9.224, 5.384], [8.291, 7.895, 11.98], [5.412, 8.695, 6.278], [7.575, 3.194, 5.525], [1.404, 4.711, 11.7], [5.383, 10.024, 11.499], [3.434, 2.718, 10.268], [6.791, 7.416, 11.541], [8.262, 0.866, 11.148], [9.962, 3.85, 9.774], [4.936, 7.294, 7.02], [5.974, 4.651, 11.294], [9.053, 3.814, 11.11], [6.409, 2.52, 7.828], [6.594, 1.3, 8.889], [6.242, 6.45, 7.468], [2.068, 4.842, 10.18], [8.523, 5.543, 8.447], [9.581, 8.731, 11.438], [10.264, 0.127, 6.268], [8.065, 1.066, 9.545], [10.134, 4.717, 11.994], [2.839, 8.425, 13.173], [6.902, 0.157, 11.669], [5.714, 8.525, 12.086], [9.132, 2.937, 5.932], [0.816, 5.0, 5.856], [6.099, 10.469, 8.078], [2.503, 8.074, 10.505], [6.217, 2.586, 6.202], [9.75, 4.507, 8.321], [1.803, 6.163, 12.313], [9.269, 3.171, 7.536], [0.504, 5.069, 7.454], [4.152, 6.164, 6.144], [0.719, 6.55, 5.291], [4.614, 9.602, 10.122], [3.755, 4.588, 6.375], [6.194, 6.021, 12.155], [2.544, 9.824, 8.449], [3.454, 4.271, 7.938], [0.423, 8.332, 12.2], [7.463, 6.754, 8.46], [5.343, 3.358, 12.08], [7.536, 4.334, 10.854], [3.888, 0.28, 6.455], [4.923, 3.544, 5.876], [3.424, 8.781, 9.365], [9.679, 10.195, 7.731], [1.142, 2.38, 18.07], [2.815, 2.456, 21.757], [0.089, 2.448, 21.951], [4.219, 7.697, 22.247], [2.847, 0.699, 23.708], [8.099, 0.7, 23.708], [0.017, 4.265, 18.153], [6.422, 2.298, 17.972], [0.083, 5.944, 21.956], [8.093, 4.198, 23.722], [3.969, 4.149, 20.09], [1.159, 9.434, 18.172], [3.946, 0.693, 20.13], [1.21, 6.06, 17.998], [9.466, 4.194, 22.247], [2.843, 4.196, 23.717], [0.408, 0.693, 23.766], [6.697, 4.281, 19.62], [2.806, 5.942, 21.76], [9.171, 5.994, 18.109], [8.056, 5.942, 21.761], [7.986, 5.908, 19.676], [8.066, 2.458, 21.761], [0.09, 9.442, 21.948], [9.204, 0.732, 20.101], [9.16, 9.471, 18.252], [1.557, 2.447, 23.339], [8.096, 7.695, 23.712], [9.209, 7.682, 20.104], [5.654, 7.702, 23.777], [5.142, 4.063, 18.374], [0.017, 0.671, 18.469], [6.257, 5.034, 16.905], [9.223, 4.168, 20.047], [4.219, 4.198, 22.246], [6.808, 2.45, 23.344], [5.335, 9.447, 21.955], [8.544, 9.822, 15.475], [9.147, 2.38, 18.085], [1.462, 4.243, 19.725], [6.37, 9.567, 18.09], [3.926, 2.407, 18.13], [5.783, 7.179, 16.486], [0.404, 7.696, 23.772], [5.2, 0.7, 18.566], [5.659, 0.698, 23.769], [9.471, 7.693, 22.244], [5.652, 4.198, 23.776], [7.781, 9.429, 19.63], [4.225, 0.7, 22.243], [2.844, 7.695, 23.714], [6.803, 5.948, 23.347], [5.34, 2.451, 21.954], [7.858, 2.445, 19.603], [5.332, 5.95, 21.96], [2.53, 9.435, 19.661], [2.813, 9.446, 21.758], [2.58, 5.964, 19.588], [10.491, 7.726, 18.391], [1.874, 3.446, 12.513], [1.556, 9.443, 23.339], [3.96, 7.761, 20.065], [8.065, 9.446, 21.759], [2.503, 2.472, 19.62], [0.402, 4.194, 23.773], [9.476, 0.695, 22.241], [6.806, 9.447, 23.341], [6.679, 0.72, 19.964], [10.2, 8.417, 16.071], [1.552, 5.942, 23.343], [3.885, 9.527, 18.1], [5.112, 7.874, 18.307], [9.701, 9.617, 15.888], [4.139, 5.932, 18.222], [0.607, 1.768, 13.001], [5.356, 5.605, 14.973], [7.698, 1.08, 16.509], [4.196, 7.08, 14.053], [10.441, 4.222, 16.176], [0.012, 0.142, 16.161], [10.304, 4.642, 14.19], [1.43, 0.704, 19.947], [10.293, 2.199, 15.666], [5.794, 5.936, 16.093], [1.419, 7.671, 19.906], [6.701, 7.506, 19.507], [1.57, 8.38, 14.951]]}, "structure_after_r2SCAN": {"cell_angstrom": [10.5, 10.5, 29.0], "elements": "O Si O O Si O O O O O O O Si Si O O Si Si O O Si O O O O O O Si Si O Si Si O Si Si Si O Si O O O Si Si O O O O O Si Si O O Si Si O O O O O O Si O O O O Si O O O O Si O O O O Hf O O Hf O O O O O O O Hf O O O O O O Hf O O O O Hf O O O Hf Hf O O Hf Hf O O O O O O O O Hf O Hf O Hf Hf O Hf O Hf O Hf O Hf Hf O Hf O O Hf O Hf Hf O O Hf O Hf C O Ag O Ag Ag O O Ag O Ag C O O Ag", "tags": "111010100010011100000100100111111011000101011111000100100001010010110010122222112211112221212122112212111122211111121222122221212111212122211211111111111111111", "positions_angstrom": [[4.885, 4.908, 10.092], [1.963, 7.812, 12.069], [8.811, 2.318, 11.719], [10.174, 3.996, 5.223], [4.619, 2.158, 11.216], [6.128, 1.006, 5.701], [5.652, 1.69, 10.079], [4.032, 7.667, 8.325], [0.287, 7.834, 7.539], [8.171, 8.088, 7.889], [4.41, 0.763, 12.069], [9.475, 1.37, 5.615], [5.433, 10.312, 6.596], [3.453, 4.224, 9.576], [9.831, 8.471, 9.861], [9.407, 10.346, 11.598], [9.619, 8.668, 8.289], [2.504, 10.096, 6.857], [2.319, 4.42, 5.602], [2.261, 8.677, 6.055], [0.765, 8.012, 5.995], [6.875, 7.135, 9.935], [1.303, 0.606, 6.484], [10.314, 9.224, 5.384], [8.323, 7.871, 11.947], [5.412, 8.695, 6.278], [7.575, 3.194, 5.525], [1.417, 4.752, 11.704], [5.384, 10.031, 11.496], [3.435, 2.73, 10.266], [6.81, 7.418, 11.544], [8.259, 0.883, 11.154], [9.97, 3.853, 9.765], [4.936, 7.294, 7.02], [5.997, 4.655, 11.284], [9.071, 3.814, 11.106], [6.409, 2.52, 7.828], [6.594, 1.3, 8.889], [6.242, 6.45, 7.468], [2.075, 4.869, 10.173], [8.523, 5.543, 8.447], [9.605, 8.739, 11.437], [10.264, 0.127, 6.268], [8.056, 1.065, 9.546], [10.174, 4.675, 11.993], [2.917, 8.353, 13.238], [6.883, 0.208, 11.691], [5.746, 8.54, 12.079], [9.132, 2.937, 5.932], [0.816, 5.0, 5.856], [6.099, 10.469, 8.078], [2.519, 8.122, 10.546], [6.217, 2.586, 6.202], [9.75, 4.507, 8.321], [1.75, 6.217, 12.29], [9.269, 3.171, 7.536], [0.504, 5.069, 7.454], [4.152, 6.164, 6.144], [0.719, 6.55, 5.291], [4.629, 9.604, 10.114], [3.755, 4.588, 6.375], [6.201, 6.024, 12.162], [2.544, 9.824, 8.449], [3.454, 4.271, 7.938], [0.457, 8.429, 12.226], [7.463, 6.754, 8.46], [5.404, 3.334, 12.037], [7.566, 4.374, 10.851], [3.888, 0.28, 6.455], [4.923, 3.544, 5.876], [3.425, 8.784, 9.377], [9.679, 10.195, 7.731], [1.06, 0.935, 17.589], [2.748, 0.99, 21.25], [0.022, 0.982, 21.444], [4.152, 6.232, 21.74], [2.78, -0.767, 23.201], [8.032, -0.766, 23.201], [-0.042, 2.807, 17.713], [6.338, 0.823, 17.436], [0.016, 4.479, 21.449], [8.026, 2.733, 23.215], [3.916, 2.66, 19.555], [1.166, 7.987, 17.568], [3.882, -0.789, 19.614], [1.15, 4.561, 17.5], [9.399, 2.729, 21.74], [2.776, 2.731, 23.21], [0.341, -0.773, 23.259], [6.654, 2.887, 18.907], [2.739, 4.476, 21.252], [9.109, 4.551, 17.6], [7.989, 4.476, 21.254], [7.937, 4.47, 19.176], [7.999, 0.992, 21.254], [0.023, 7.977, 21.441], [9.127, -0.727, 19.598], [9.125, 8.012, 17.78], [1.49, 0.981, 22.832], [8.029, 6.23, 23.205], [9.164, 6.223, 19.59], [5.587, 6.236, 23.27], [5.029, 2.578, 17.768], [-0.067, -0.788, 17.964], [5.637, 3.358, 15.949], [9.148, 2.698, 19.53], [4.152, 2.733, 21.739], [6.741, 0.985, 22.837], [5.268, 7.981, 21.448], [8.432, 8.263, 14.962], [9.056, 0.851, 17.57], [1.401, 2.778, 19.266], [6.327, 8.093, 17.609], [3.831, 0.909, 17.608], [5.767, 5.601, 16.082], [0.337, 6.23, 23.264], [5.143, -0.772, 18.055], [5.592, -0.767, 23.262], [9.404, 6.228, 21.737], [5.585, 2.733, 23.268], [7.732, 7.976, 19.139], [4.158, -0.765, 21.736], [2.777, 6.23, 23.207], [6.736, 4.482, 22.84], [5.273, 0.986, 21.447], [7.778, 0.991, 19.067], [5.265, 4.484, 21.453], [2.48, 7.972, 19.145], [2.746, 7.98, 21.251], [2.515, 4.502, 19.091], [10.423, 6.26, 17.826], [2.007, 3.546, 12.524], [1.489, 7.977, 22.832], [3.901, 6.316, 19.565], [7.998, 7.98, 21.252], [2.44, 1.0, 19.119], [0.335, 2.728, 23.266], [9.409, -0.771, 21.734], [6.739, 7.982, 22.834], [6.608, -0.721, 19.454], [10.13, 6.94, 15.619], [1.485, 4.477, 22.836], [3.834, 8.045, 17.558], [5.074, 6.39, 17.827], [9.588, 8.086, 15.395], [4.067, 4.486, 17.755], [1.177, 1.681, 13.105], [4.67, 4.637, 14.403], [7.516, -0.454, 15.911], [4.03, 6.603, 13.886], [10.266, 2.705, 15.748], [-0.143, -1.318, 15.657], [10.254, 3.954, 14.104], [1.357, -0.787, 19.427], [10.098, 0.746, 15.159], [5.337, 4.532, 15.454], [1.354, 6.236, 19.349], [6.646, 6.047, 19.039], [2.098, 8.076, 15.388]]}, "run_times": ["melt and quench of 2 cells with the learned potential PET-MAD, 64 runs (159 atoms): 2,135 to 7,452 s each on 4 vCPUs (AMD EPYC, Intel Xeon).", "r²SCAN relaxation, 126 runs (159 atoms): 114 to 886 s each on 16 vCPUs (AMD EPYC, Intel Xeon).", "HSE06 single point, 4 runs (159 atoms): 567 to 666 s each on 16 vCPUs (AMD EPYC, Intel Xeon)."]}